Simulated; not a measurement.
{"step": "Si–O + H₂ → Si–H + H–O", "site": "one of the stack's own Si–O bonds", "place": "1.4 Å into the amorphous SiO₂ from interface 2, the first interface of SiO₂ with HfO₂", "stack": "HfO₂/nitrided SiO₂ on Si(001)", "series": ["the reactions of one bond (at Si138–O270, one of the stack's own Si–O bonds) in a stack of HfO₂/nitrided SiO₂ on Si(001), by the reagent", "the step X–Y + H₂ → X–H + H–Y (X and Y are the bond's own atoms), at the bonds of one interface in a stack of HfO₂/nitrided SiO₂ on Si(001), at interface 2, the first interface of SiO₂ with HfO₂"], "model": "The clean cell has 291 atoms and is 10.9 × 10.9 Å in the plane. It repeats 16 Å of Si, 6 Å of amorphous SiO₂, 11 Å of amorphous HfO₂ and 6 Å of amorphous SiO₂, with no vacuum. The cell is a periodic stack of 16 Å of Si(001), at its own r²SCAN lattice in the plane, and 11 Å of amorphous HfO₂, of about 9.5 g/cm³, with 6 Å of amorphous SiO₂ between them on each side. Each SiO₂ layer was melted with four N atoms (3.4×10¹⁴ cm⁻²) among its 14 Si, and all ended within about 2 Å of the HfO₂, bonded to both Si and Hf. The band edges are taken as the pure oxides'. The channel's two faces have 24 Si–O and 4 Si–H bonds, and 2 Si–Si between their own atoms. The film has just enough oxygen to close every shell. The learned potentials NEP89 and PET-MAD melted the film and cooled it over about 160 ps, with restraints that kept the faces' chosen bonds, the layers and a small dipole, and kept it from crystallising. It was chosen from several such quenches for a clean gap and a weak field in the channel, in r²SCAN. r²SCAN made and undid 72 defects in it, to let it settle, and relaxed its atoms and its period. A real interface has many local structures, and this is only one model.", "method": "Plane-wave PAW DFT in our DFT code, with waves that fade out about a cutoff of 510 eV and end at 561, the one k-point (¼, ¼, ¼) and 0.01 eV of Gaussian smearing. A model of springs sketched routes for this step, with its possible partners and the sides from which they meet. PET-MAD and another learned potential followed those, and proposed 2 routes. The meta-GGA r²SCAN took a single point at each one's top, and relaxed the ends of each, with all atoms free in a fixed lattice. It ran a climbing-image nudged elastic band of five inner images on 1 of them. The screened hybrid HSE06 then relaxed that route's ends and band again. The values in the double range-separated hybrid HISS are single points on HSE06's structures. The values in r²SCAN+rVV10 and the GGA RPBE are single points on r²SCAN's structures. The periodic images of each stage's fitted dipole are removed by this study's own model of layered dielectrics. Every functional's start, top and end were solved with a search for lower electronic states. This is one step at one site of one model, and another mechanism can be lower. The energies have no vibrations, tunnelling or temperature.", "known_errors": "Against 10 measured activation energies of H₂'s reaction with dangling bonds and of the H's loss, with zero-point terms, HSE06 was 0.35 eV off on average (16% of their size). That missed our marks, but beat predicting no change between like cases. The others' mean misses were: HISS 0.36 eV (17%), r²SCAN 0.39 eV (18%). At the Si and Ge of a channel, its barriers counted from H₂ in the gas were on average 0.33 eV too low (21%), and its energies to free an H atom 0.48 eV too high (18%). Some of the measured barriers count from H₂ dissolved in the oxide, which could move that first error by 0.1 eV (6%) either way. Those are all in Si, SiGe, SiC or SiO₂, and no other material's, passivant's or step's energy was checked. In 162 cases drawn at random, a wider search from another seed found a top over 0.1 eV lower in r²SCAN for 11, by up to 1.05 eV (65% of its barrier). In 124 cases, VASP's r²SCAN barrier on the same structures differed by 0.01 eV on average (0.9%).", "notes": ["In HSE06 and r²SCAN the program warned that an end may lie above its minimum, which would make the barrier from it too low.", "In r²SCAN the path dips at least 0.07 eV under its start on that side of the top, so the barrier from that dip is higher.", "In r²SCAN another route's start, with the reactants placed otherwise, lies 0.19 eV under this one's, so the barrier from there is that much higher.", "The two paths differ in whether N159–Hf205 changes, so some of the functionals' spread may come from that."], "conventions": "The reaction energy is the end's less the start's. Each is this route's own local minimum, with the reactants or the products side by side, and their lowest form can lie well under it. Atoms keep their numbers in the clean stack, but for added ones and the site's own H, which follow those, and z runs across the layers. Each near atom is given in one periodic image, so a bond may cross the cell's edge. An IAO charge is an atom's charge in our DFT code's intrinsic atomic orbitals.", "bonds_in_HSE06": {"broken": ["Si138–O270", "Hf149–O286", "H292–H293"], "formed": ["Si138–H292", "O270–H293"]}, "barrier_eV": {"HSE06": 2.08, "HISS": 2.18, "r²SCAN": 2.08, "r²SCAN+rVV10": 2.09, "RPBE": 2.0}, "reverse_barrier_eV": {"HSE06": 0.58, "HISS": 0.61, "r²SCAN": 0.52, "r²SCAN+rVV10": 0.52, "RPBE": 0.58}, "reaction_energy_eV": {"HSE06": 1.5, "HISS": 1.57, "r²SCAN": 1.57, "r²SCAN+rVV10": 1.57, "RPBE": 1.42}, "eV over the neutral site alone and H₂ in the gas": {"start": {"HSE06": 0.2, "HISS": 0.15, "r²SCAN": 0.15, "r²SCAN+rVV10": 0.05, "RPBE": 0.44}, "top": {"HSE06": 2.27, "HISS": 2.33, "r²SCAN": 2.23, "r²SCAN+rVV10": 2.14, "RPBE": 2.43}, "end": {"HSE06": 1.69, "HISS": 1.73, "r²SCAN": 1.72, "r²SCAN+rVV10": 1.62, "RPBE": 1.86}}, "agreement_of_the_functionals": {"spread_of_the_barrier": "0.18 eV, or 9% of HSE06's barrier", "all_give_the_reaction_energy_one_sign": true}, "paths": {"HSE06": {"distance_along_it_angstrom": [0.0, 2.26, 3.43, 5.5, 7.41, 9.4, 11.75], "uncorrected_energy_eV": [0.0, -0.02, -0.05, 0.3, 0.91, 2.08, 1.5], "lengths_angstrom": {"Si138–O270": [1.73, 1.73, 1.73, 1.73, 1.85, 2.91, 3.03], "Si138–H292": [4.72, 3.5, 3.61, 3.05, 2.47, 1.67, 1.48], "Hf149–O286": [2.68, 2.65, 2.65, 2.6, 2.76, 3.01, 3.13], "O270–H293": [4.74, 4.1, 4.38, 3.07, 2.12, 1.43, 0.97], "H292–H293": [0.74, 0.74, 0.74, 0.74, 0.74, 0.85, 1.78]}}, "r²SCAN": {"distance_along_it_angstrom": [0.0, 2.46, 3.59, 5.27, 7.46, 9.59, 12.01], "uncorrected_energy_eV": [0.0, -0.04, -0.07, 0.2, 0.79, 2.08, 1.57], "lengths_angstrom": {"Si138–O270": [1.73, 1.74, 1.73, 1.74, 1.83, 2.93, 3.04], "Si138–H292": [4.73, 3.38, 3.74, 3.15, 2.6, 1.68, 1.48], "Hf149–O286": [2.63, 2.61, 2.59, 2.58, 2.71, 2.98, 3.09], "N159–Hf205": [2.71, 2.84, 2.79, 3.03, 3.09, 3.12, 3.06], "O270–H293": [4.76, 4.11, 4.1, 3.28, 2.21, 1.44, 0.97], "H292–H293": [0.74, 0.74, 0.74, 0.74, 0.74, 0.85, 1.8]}}}, "hydrogen's_vibrations_in_r²SCAN": {"moving_atoms_with_all_others_held": ["H292", "H293"], "harmonic_modes_per_cm": {"start": [186, 303, 345, 393, 490, 4440], "top": [151, 631, 1027, 1184, 1526, 2923], "end": [353, 901, 1006, 1036, 2193, 3553], "H₂ in the gas": [4437]}, "note": "The top's unstable mode needs atoms that are held here, so it isn't among these, and the top's zero-point term keeps a mode too many.", "zero_point_energy_to_add_eV": {"barrier": {"H": 0.08, "D": 0.056}, "top_over_H₂_in_the_gas": {"H": 0.19, "D": 0.13}, "reverse_barrier": {"H": -0.099, "D": -0.07}, "reaction_energy": {"H": 0.179, "D": 0.127}}}, "rates": {"about": "Estimates as (kT/h) exp(−barrier/kT), with any zero-point term above, and with no entropy or tunnelling. They are for atoms that already lie as at that end, so the supply of a reactant isn't in them. A barrier under 0.15 eV has none, nor has a path with no top between its ends, or an end that is held or that lies over a dip. The isotope ratio is from the harmonic partition functions of the modes above. An error of 0.1 eV is a factor of 18 at 125 °C, and of 6 at 400 °C.", "forward at 125 °C": {"log10_per_second": {"HSE06": -14.4, "HISS": -15.7, "r²SCAN": -14.4, "r²SCAN+rVV10": -14.5, "RPBE": -13.4}, "spread_in_decades": 2.3, "rate_over_that_with_D_for_every_moving_H": 0.8}, "forward at 400 °C": {"log10_per_second": {"HSE06": -3.0, "HISS": -3.8, "r²SCAN": -3.0, "r²SCAN+rVV10": -3.1, "RPBE": -2.4}, "spread_in_decades": 1.4, "rate_over_that_with_D_for_every_moving_H": 1.1}, "reverse at 125 °C": {"log10_per_second": {"HSE06": 6.8, "HISS": 6.5, "r²SCAN": 7.6, "r²SCAN+rVV10": 7.6, "RPBE": 6.8}, "spread_in_decades": 1.1, "rate_over_that_with_D_for_every_moving_H": 2.1}, "reverse at 400 °C": {"log10_per_second": {"HSE06": 9.5, "HISS": 9.3, "r²SCAN": 10.0, "r²SCAN+rVV10": 10.0, "RPBE": 9.5}, "spread_in_decades": 0.7, "rate_over_that_with_D_for_every_moving_H": 1.5}}, "electrons_in_HSE06": {"gap of Si, eV": 1.13, "start": {"iao_charges": {"H292": -0.02, "H293": 0.01, "Si138": 1.73, "O270": -0.89}}, "top": {"iao_charges": {"H292": -0.02, "H293": 0.18, "Si138": 1.65, "O270": -0.86}}, "end": {"iao_charges": {"H292": -0.23, "H293": 0.43, "Si138": 1.49, "O270": -0.78}}}, "ends_in_HSE06": {"start": [{"atom": "H292", "bonds_angstrom": {"H293": 0.742}}, {"atom": "H293", "bonds_angstrom": {"H292": 0.742}}, {"atom": "Si138", "bonds_angstrom": {"O139": 1.603, "O132": 1.628, "N254": 1.653, "O270": 1.728}, "bond_angles_degrees": [97.5, 104.5, 108.1, 113.1, 114.0, 117.3]}, {"atom": "O270", "bonds_angstrom": {"Si147": 1.624, "Si138": 1.728, "Hf123": 2.5}, "bond_angles_degrees": [89.2, 122.7, 131.4]}], "end": [{"atom": "H292", "bonds_angstrom": {"Si138": 1.477}}, {"atom": "H293", "bonds_angstrom": {"O270": 0.968}}, {"atom": "Si138", "bonds_angstrom": {"H292": 1.477, "O139": 1.62, "O132": 1.649, "N254": 1.685}, "bond_angles_degrees": [100.1, 105.6, 107.1, 109.3, 115.3, 119.5]}, {"atom": "O270", "bonds_angstrom": {"H293": 0.968, "Si147": 1.665, "Hf123": 2.35}, "bond_angles_degrees": [106.0, 112.9, 129.4]}]}, "near_atoms_in_HSE06_angstrom": {"start": {"H293": [-3.71, -0.88, -1.83], "H292": [-4.12, -0.3, -2.05], "O270": [0.05, 0.5, 0.72], "Si138": [0.23, 1.1, -0.89], "Si147": [-1.35, 0.59, 1.54], "O286": [-2.58, 0.76, 0.49], "N254": [1.49, 2.13, -0.59], "O139": [0.65, -0.18, -1.75], "O132": [-1.19, 1.77, -1.34], "Hf123": [2.34, 1.35, 1.26], "O134": [2.98, -0.29, 0.14], "O227": [-1.84, -0.76, 2.31], "O252": [-2.59, -1.99, -0.27], "Si212": [-2.6, 2.07, -0.55], "O246": [-1.33, 1.8, 2.63], "O259": [-0.55, -3.69, -0.17], "Si120": [1.58, -0.67, -2.97], "Si125": [1.63, 3.73, -0.14], "O200": [1.6, 1.22, 3.21], "Hf149": [-3.48, -1.58, 1.42], "H101": [-2.33, 1.14, -3.72], "O202": [-0.47, -0.08, 4.45], "O209": [-3.98, 2.03, -1.42], "O104": [0.55, -1.14, -4.09], "Hf262": [-0.06, 1.93, 4.37], "O193": [4.64, -2.08, -1.19], "O277": [-5.33, -0.52, 0.73], "O97": [-4.16, -0.43, -4.51]}, "top, those over 0.1 Å from the start": {"H293": [0.0, 0.0, 0.0], "H292": [-0.34, -0.19, -0.75], "O270": [0.24, 0.35, 1.36], "Si138": [0.18, 1.26, -1.41], "Si147": [-1.29, 0.65, 1.72], "O286": [-2.27, 0.93, 0.45], "N254": [1.3, 2.09, -0.54], "O139": [0.64, 0.26, -2.55], "O132": [-1.24, 1.96, -1.62], "Hf123": [2.16, 1.28, 1.36], "O134": [2.88, -0.31, 0.16], "O227": [-2.02, -0.67, 2.37], "O252": [-2.67, -1.91, -0.23], "Si212": [-2.53, 2.19, -0.59], "O246": [-1.41, 1.89, 2.75], "Si120": [1.78, -0.63, -3.28], "Si125": [1.52, 3.7, -0.09], "O200": [1.62, 1.35, 3.41], "Hf149": [-3.59, -1.58, 1.48], "O104": [1.01, -1.22, -4.53], "Hf262": [-0.12, 1.98, 4.46]}, "end, those over 0.1 Å from the start": {"H293": [0.38, -0.58, 0.75], "H292": [-0.21, -0.09, -0.86], "O270": [0.29, 0.1, 1.44], "Si138": [0.22, 1.23, -1.37], "Si147": [-1.29, 0.6, 1.65], "O286": [-2.17, 0.92, 0.36], "N254": [1.17, 2.13, -0.31], "O139": [1.17, 0.77, -2.59], "O132": [-1.17, 2.05, -1.69], "Hf123": [2.26, 1.38, 1.36], "O134": [2.88, -0.3, 0.22], "O227": [-2.04, -0.68, 2.33], "O252": [-2.76, -1.91, -0.25], "Si212": [-2.45, 2.2, -0.66], "O259": [-0.68, -3.6, -0.21], "Si120": [1.61, -0.62, -3.28], "Si125": [1.49, 3.76, -0.03], "O200": [1.66, 1.35, 3.36], "Hf149": [-3.63, -1.61, 1.48], "O104": [0.26, -1.35, -3.73]}}, "run_times": ["r²SCAN relaxation in our DFT code (291 atoms): 240 s on 16 vCPUs (AMD EPYC).", "r²SCAN single point with a search for lower states in our DFT code, 4 runs (291 to 293 atoms): 420 to 1,656 s each on 32 vCPUs (AMD EPYC, Intel Xeon).", "sketches of the reaction's routes from a model of springs: 4 s on 2 vCPUs (AMD EPYC).", "searches for saddles and their ends with a learned potential, and not DFT (293 atoms): 95 s on one shared H100.", "r²SCAN single point in our DFT code, 2 runs (293 atoms): 111 to 188 s each on 16 vCPUs (AMD EPYC, Intel Xeon).", "r²SCAN relaxation of a reaction's end in our DFT code, 4 runs (293 atoms): 205 to 793 s each on 16 vCPUs (AMD EPYC, Intel Xeon).", "search of the reaction's routes with the learned potential PET-MAD (293 atoms): 912 s on 16 vCPUs (AMD EPYC).", "r²SCAN elastic band in our DFT code (293 atoms): 2,845 s on 32 vCPUs (Intel Xeon).", "HSE06 relaxation in our DFT code (291 atoms): 523 s on 32 vCPUs (AMD EPYC).", "HSE06 single point with a search for lower states in our DFT code (291 atoms): 76 s on one H200.", "HSE06 relaxation of a reaction's end in our DFT code, 2 runs (293 atoms): 1,090 to 1,685 s each on 32 vCPUs (AMD EPYC, Intel Xeon).", "HSE06 elastic band in our DFT code (293 atoms): 335 s on one H100.", "HSE06 single point with a search for lower states in our DFT code, 3 runs (293 atoms): 75 to 77 s each on one H100.", "HISS single point with a search for lower states in our DFT code, 3 runs (293 atoms): 94 to 97 s each on one H100.", "HISS single point with a search for lower states in our DFT code (291 atoms): 112 s on one H200.", "RPBE single point with a search for lower states in our DFT code, 3 runs (293 atoms): 231 to 285 s each on 32 vCPUs (Intel Xeon).", "RPBE single point with a search for lower states in our DFT code (291 atoms): 13 s on one H100.", "r²SCAN+rVV10 single point with a search for lower states in our DFT code, 3 runs (293 atoms): 473 to 506 s each on 32 vCPUs (AMD EPYC, Intel Xeon).", "r²SCAN+rVV10 single point with a search for lower states in our DFT code (291 atoms): 27 s on one H100.", "r²SCAN displacements of hydrogen in our DFT code, 3 runs (293 atoms): 815 to 1,136 s each on 16 vCPUs (Intel Xeon)."]}